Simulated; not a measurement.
{"formula": "Ni2FeSi", "space_group": "P4/mmm", "property": "optical response and colour of a metal", "method": {"name": "r²SCAN", "program": "dft", "known_error": "In our tests on 21 metals, its reflectance near 633 nm missed the measured one by 4 percentage points in the median, but by 19 to 28 in copper, TiN and AuAl₂, and in an earlier test by 38 in VN."}, "notes": ["The spectrum is that of independent particles, without local fields or spin–orbit coupling. The free electrons' damping isn't calculated, but taken as 0.1 eV. The transitions between bands are smeared by 0.1 eV, and their lifetimes, which would smooth peaks and dips, are left out.", "A reflectance is a flat surface's at normal incidence, and the colour is that of its mirror reflection in daylight. They and ε are means over polarisations. The film is free-standing and has that mean ε, and the sunlight is AM1.5G. The sphere is far smaller than the wavelength, and a value for a range is a mean over photon energy.", "These are the figures of the magnetic order that is given, and can change much with that order. The plasma energy and colour can be far off if the moments are false.", "The lowest plasmon is taken as the first energy at which ε₁ rises through zero with an ε₂ under 2, or under 5 if that zero is sharp. The strongest peak of energy loss can lie far higher. Over 8 eV ε₁ often grazes zero, so the plasmon can be many eV wide, and another zero could have counted. Its energy hasn't been tested against measurement.", "The remaining notes are on the crystal's structure and ground state.", "r²SCAN puts the magnetic metals Cr, Fe and Co too low in energy beside many of their compounds, so one that has been made can seem unstable, most of all where that element is among its competing phases.", "r²SCAN can give a metal moments that are too large, or that the real one lacks, and can choose the wrong order."], "values": {"unscreened_plasma_energy_of_free_electrons_eV": 1.75, "least_unscreened_plasma_energy_over_polarisations_eV": 1.3, "polarisation_of_plasmon_and_onset": "across c", "lowest_plasmon_eV": 19.62, "interband_onset_eV": null, "reflectance_percent": {"450 nm": 58, "550 nm": 67, "633 nm": 64, "650 nm": 64}, "permittivity_at_633_nm": {"ε1": -5.1, "ε2": 37}, "interband_ε2": {"0.5 eV": 64, "0.75 eV": 57, "1 eV": 49, "1.25 eV": 46, "1.5 eV": 37, "2 eV": 36, "3 eV": 13, "5 eV": 8.2}, "plasmonic_quality_−ε1/ε2_at_633_nm": 0.14, "colour_CIELAB": {"L*": 85, "a*": -3, "b*": 6, "C*": 7}, "sunlight_absorbed_by_an_opaque_piece_percent": 37, "daylight_through_a_10_nm_film_percent": 14, "width_of_hyperbolic_range_eV": 0.0, "absorption_of_a_small_sphere_in_water_um2_per_um3": {"400 to 700 nm": 13, "700 to 1350 nm": 3.2}, "mean_interband_ε2_from_800_to_2500_nm": 50}, "structure": {"cell": {"a": 3.504, "c": 3.529}, "sites": [["Ni", "2e", 0, 0.5, 0.5], ["Fe", "1a", 0, 0, 0], ["Si", "1c", 0.5, 0.5, 0]], "relaxed_in": "r²SCAN", "starting_structure": "a calculated one from the Alexandria database"}, "ground_state": {"method": "r²SCAN", "program": "dft", "energy_above_hull_meV_per_atom": 84, "magnetic_order": "antiferromagnetic"}, "notes_on_the_results": {"notes": ["The free electrons' plasma energy is 1.75 eV (1.9 across c and 1.3 along c). The plasmon is given for light polarised across c, where the crystal conducts best. That polarisation's ε₁ first rises through zero at 0.17 eV, but with an ε₂ of 113 that is too damped to count as a plasmon. The lowest zero that is sharp, or has little loss, is the plasmon at 19.62 eV.", "Up to 8 eV, the mean ε₂ of the transitions between bands has local peaks of 63 at 0.5 eV and 9.8 at 5.4 eV. For light polarised across c, the ε₂ of the transitions between bands is already over 1 at 0.3 eV, the lowest energy that is looked at, so no onset is given. A clear window, in which it stays under 1 just above the plasmon, is looked for only where the plasmon lies under 5 eV.", "At 633 nm, by axis, ε is 1.4 + 30i across c and −18 + 51i along c. Depending on the polarisation, it reflects 60% across c and 73% along c, a contrast of 14 points by the unrounded values.", "Between 0.5 and 5 eV, a small sphere of it in water absorbs with its most prominent peak at 4.24 eV, where its cross-section for each volume is 54 μm² per μm³ and ε is −1.1 + 5.3i for the polarisation that absorbs most. The sphere's plasmon needs ε₁ near −3.5 and a small ε₂.", "From 5.40 eV to 5.83 eV, ε₁ is negative for one polarisation and positive for another, and that is the widest of several such stretches. But to count as hyperbolic it has to be larger in size than ε₂ in both, and no such range is 0.05 eV wide. Within that stretch it comes nearest at 5.55 eV, where ε is −1.7 + 9.3i across c and 1.7 + 9.1i along c."]}, "run_times": {"this_property": ["r²SCAN single point with independent-particle optics (8 atoms, 2,400 k-points, 600-point k-mesh for the optics, 118 bands, k·p interpolation between the k-points, spin-polarised): 47 s on 16 vCPUs (AMD EPYC)."]}}